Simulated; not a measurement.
{"formula": "AgZn2GaSe4", "space_group": "I-42m", "property": "orbital make-up of the electronic states", "method": {"name": "r²SCAN, with Löwdin's projections of the states", "program": "our DFT code", "known_error": "In our tests on 61 crystals, our DFT code and VASP agreed within 0.05 eV on a centre and 1 point on a share nine times in ten, but another choice of orbitals often changes a share by 10 to 60% of itself, and typically moves a centre by 0.1 eV, or by 0.3 for an early metal's d and 0.7 for a metal's p."}, "notes": ["Our DFT code projects the states on free atoms' orbitals, made orthogonal by Löwdin's method, and our own script averages over energy, so counts and shares are approximate.", "A shell's centre is the mean energy of the middle 80% of its filled states, over all its element's atoms, and its marks are the means around their 10% and 90% points. Its count includes its share of the bonds, so a formally empty shell has one too.", "In our tests against measurement (in arXiv:1505.05245 and arXiv:2007.11150), r²SCAN put the d states of Zn and Cd 1.6 to 3.2 eV too high.", "Energies are from the valence-band top, and states are counted down to −12 eV, or −17 for Zn 3d, Ga 4s, Ga 4p and Se 4p. A shell may have gaps between its marks, so its centre is a mean and needn't be a level. Weight in a distant band can pull a mark far out, and the centre too.", "The shares of the highest filled and the lowest empty state are means over any states that are degenerate with them. Those within 0.3 eV can differ, since a flatter band nearby can outweigh that state.", "These states are calculated without spin–orbit coupling, which would split Se 4p.", "The remaining notes are on the crystal's structure and ground state.", "r²SCAN puts Cu's and Ag's filled d levels too high, so such a compound's gap is typically 0.6 to 1.1 eV too narrow, and can close."], "caution": "Some of these results are doubtful; see the notes after them.", "values": {"filled_shells": {"Ag 4d": {"electrons_per_atom": 9.9, "centre_eV": -2.98, "lower_mark_eV": -4.0, "upper_mark_eV": -1.0}, "Zn 3d": {"electrons_per_atom": 10.0, "centre_eV": -6.68, "lower_mark_eV": -6.9, "upper_mark_eV": -6.2}, "Ga 4s": {"electrons_per_atom": 1.0, "centre_eV": -7.6, "lower_mark_eV": -13.6, "upper_mark_eV": -4.4}, "Ga 4p": {"electrons_per_atom": 1.7, "centre_eV": null, "lower_mark_eV": null, "upper_mark_eV": -1.9}, "Se 4p": {"electrons_per_atom": 4.9, "centre_eV": -2.73, "lower_mark_eV": -5.6, "upper_mark_eV": -0.6}}, "shares_within_0.3_eV_of_the_valence_band_top_percent": {"Se 4p": 77, "Ag 4d": 17, "Zn 3d": 2, "Ga 4p": 1, "the rest": 3}, "shares_within_0.3_eV_of_the_conduction_band_bottom_percent": {"Ga 4s": 14, "Se 4p": 12, "Ag 4d": 1, "the rest": 73}, "shares_of_the_highest_filled_state_percent": {"Se 4p": 80, "Ag 4d": 14, "Zn 3d": 3, "Ga 4p": 1, "the rest": 2}, "shares_of_the_lowest_empty_state_percent": {"Ga 4s": 14, "Se 4p": 4, "the rest": 81}}, "structure": {"cell": {"a": 5.824, "c": 11.213}, "sites": [["Ag", "2a", 0, 0, 0], ["Zn", "4d", 0, 0.5, 0.25], ["Ga", "2b", 0, 0, 0.5], ["Se", "8i", 0.2346, 0.2346, 0.3707]], "relaxed_in": "r²SCAN", "starting_structure": "a calculated one from the Materials Project"}, "ground_state": {"method": "r²SCAN", "program": "our DFT code", "energy_above_hull_meV_per_atom": 9, "magnetic_order": "none"}, "notes_on_the_results": {"notes": ["Part of Ga 4p lies far down, among the s bands, which pull its lower mark down to −13.0 eV, and can pull its centre too, which comes out at −6.09 eV, so neither is given as a value.", "At the conduction-band bottom the band is so light that few k-points lie near it, so the shares within 0.3 eV of it may be off by 10 points.", "The rest of the states lies in shells that aren't named, such as most elements' outer s, or in no orbital, as between the atoms. At the conduction-band bottom it is so large that the named shells are a poor description. Most metals' empty p shells aren't projected on, so their neighbours' counts and shares take in part of that weight.", "The remaining notes are on the crystal's structure and ground state.", "Learned potentials relaxed some other structures of this formula and put them higher, and DFT didn't calculate them, so one may still be lower."]}, "run_times": {"this_property": ["Our DFT code, r²SCAN single point with density of states (8 atoms, 5×5×5 k-mesh, 11×11×11 k-mesh for the density of states): 12 s on 16 vCPUs (AMD EPYC)."]}}